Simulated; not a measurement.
{"formula": "ScMg3Zr2", "space_group": "C2/m", "property": "relaxed structure and formation energy", "method": {"name": "r²SCAN", "program": "dft", "known_error": "On alloys and other crystals with few anions or none in our tests, it missed measured formation enthalpies by 0.05 eV per atom and volumes by 1.5% on average. Its competing phases and elements may have used any of our builds. Put on one zero, their energies agreed within 0.13 meV per atom in nine of ten, but about one magnetic run in fifty ended in another state."}, "notes": ["A learned potential took the relaxation's first steps, and DFT finished it. No distortion of lower symmetry was looked for, except any that an order of spins or orbitals brings, so the crystal may be unstable against one.", "The hull is built from a list of measured and predicted phases of these elements, in the same method. Most of those were relaxed by a learned potential and then loosely by DFT, which in a few left the potential's cell as it was.", "In our tests the cohesive energies of 22 transition metals missed by 0.4 eV per atom on average, and a compound carries its elements' errors in proportion.", "The states at the Fermi level are averaged over about 0.1 eV.", "A label such as Mg1 counts that element's sites, in the structure's order.", "The formation energy is relative to hcp Sc (ferromagnetic in r²SCAN, unlike the real metal; the moments lower that metal by about 40 meV per Sc atom), hcp Mg and ω-Zr (lower in r²SCAN than its usual form).", "Our list of phases has no other structure of this formula, so none was compared."], "values": {"formation_energy_eV_per_atom": 0.013, "energy_above_hull_meV_per_atom": 59, "cohesive_energy_eV_per_atom": 3.41, "band_gap_eV": 0.0, "states_at_fermi_level_per_eV_per_atom": 0.9, "unenhanced_sommerfeld_coefficient_mJ_per_K2_per_mol_of_atoms": 2.12, "density_g_per_cm3": 3.62, "volume_Å3_per_atom": 22.99, "magnetic_order": "none", "dimensions_of_bonding": 3, "is_polar": false, "nearest_neighbours_Å": {"Zr–Zr": 3.08, "Sc–Zr": 3.11, "Mg–Mg": 3.12}, "neighbours": {"Sc": "4 Zr (1 at 3.11, 1 at 3.14 and 2 at 3.19 Å), 2 Sc at 3.16 Å and 6 Mg (2 at 3.18, 2 at 3.20 and 2 at 3.34 Å) [anticuboctahedron]", "Mg1": "8 Mg (2 at 3.12, 4 at 3.16 and 2 at 3.24 Å) and 4 Zr (1 at 3.18, 1 at 3.20 and 2 at 3.21 Å) [anticuboctahedron]", "Mg2": "6 Mg (2 at 3.12, 1 at 3.13 and 3 at 3.16 Å), 4 Sc (2 at 3.18 and 2 at 3.34 Å) and 2 Zr at 3.37 Å [anticuboctahedron]", "Mg3": "8 Mg at 3.12 to 3.24 Å, 2 Sc at 3.20 Å and 2 Zr at 3.29 Å [anticuboctahedron]", "Zr1": "3 Sc (1 at 3.11 and 2 at 3.19 Å), 6 Zr (2 at 3.12, 2 at 3.14 and 2 at 3.16 Å) and 3 Mg (1 at 3.18 and 2 at 3.29 Å) [anticuboctahedron]", "Zr2": "6 Zr (2 at 3.08, 2 at 3.14 and 2 at 3.16 Å), 1 Sc at 3.14 Å and 5 Mg (1 at 3.20, 2 at 3.21 and 2 at 3.37 Å) [anticuboctahedron]"}, "lowest_mixture_of_other_formulas": [{"formula": "ScMg2Zr", "space_group": "P4mm", "share_of_atoms": 0.667, "formation_energy_eV_per_atom": -0.057, "structure_is_from": "Alexandria"}, {"formula": "MgZr", "space_group": "P4/nmm", "share_of_atoms": 0.333, "formation_energy_eV_per_atom": -0.023, "structure_is_from": "OQMD"}], "energy_above_that_mixture_meV_per_atom": 59}, "structure": {"cell": {"a": 19.987, "b": 3.165, "c": 10.136, "beta": 120.62}, "sites": [["Sc", "4i", 0.1175, 0, 0.4945], ["Mg", "4i", 0.1111, 0, 0.9847], ["Mg", "4i", 0.4462, 0, 0.3199], ["Mg", "4i", 0.4465, 0, 0.822], ["Zr", "4i", 0.2212, 0, 0.3477], ["Zr", "4i", 0.2265, 0, 0.8524]], "relaxed_in": "r²SCAN", "before_relaxation": {"source": "a calculated one from the Alexandria database", "space_group": "C2/m", "cell": {"a": 19.892, "b": 3.173, "c": 10.167, "beta": 120.64}, "sites": [["Sc", "4i", 0.1165, 0, 0.4934], ["Mg", "4i", 0.1107, 0, 0.9845], ["Mg", "4i", 0.4451, 0, 0.3188], ["Mg", "4i", 0.446, 0, 0.8211], ["Zr", "4i", 0.2221, 0, 0.3481], ["Zr", "4i", 0.227, 0, 0.8521]]}}, "notes_on_the_results": {"notes": ["No lower state came from starting with parallel or opposed spins. The first, coarse run had moments, which died in the relaxation."]}, "run_times": {"relaxation_and_ground_state": ["The learned potential PET-MAD, first guess at the structure, which DFT may not use (12 atoms): 15 s on 4 vCPUs (AMD EPYC).", "r²SCAN single point, 4 runs (12 atoms): from 16 s (144 k-points, light settings) to 42 s (40 k-points, spin-polarised) on 4 vCPUs (AMD EPYC), summing to 93 s.", "r²SCAN single point, 15 runs: from 10 s (12 atoms, 144 k-points, spin-polarised, light settings) to 36 s (24 atoms, 72 k-points, spin-polarised, light settings) on 16 vCPUs (AMD EPYC), summing to 5.0 min.", "r²SCAN relaxation, 2 runs (12 atoms, 144 k-points, spin-polarised, 6 steps): 20 to 39 s each on 16 vCPUs (AMD EPYC).", "r²SCAN single point with band energies (12 atoms, 225 k-points, bands at 214 k-points): 16 s on 16 vCPUs (AMD EPYC).", "Together these used 1.8 vCPU-hours."]}}